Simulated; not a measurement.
{"formula": "Nb4SnB2P", "space_group": "P-6m2", "property": "electric field gradients and quadrupole couplings", "method": {"name": "r²SCAN", "program": "dft", "known_error": "In our tests on 74 crystals, 83 quadrupole couplings of various elements lay typically 10% from the measured ones, and within 25% four times in five, though small ones can be far off."}, "notes": ["The gradients are for atoms at rest. Vzz is the tensor's principal value of largest size. A coupling is the size of eQVzz/h, for the isotope's tabulated quadrupole moment Q (Stone, IAEA, INDC(NDS)-0833, 2021). A site's number counts its element's sites in the structure's order.", "Spin–orbit coupling is left out, which can move the gradients at and beside Sn. In our tests it moved some heavy elements' by next to nothing, and Bi's in Bi₂Se₃ by over half.", "At Nb1, Nb2, Sn and P, a coarser mesh of k-points may change the gradient by up to a quarter, or by 0.04 × 10²¹ V/m² where it is small.", "The remaining notes are on the crystal's structure and ground state.", "r²SCAN puts grey tin, the reference for Sn, about 0.1 eV per atom too far below white tin, the metal (against the real difference in Mehl et al., arXiv:2010.07168). So a metal's formation energy can be about 0.1 eV too high for each Sn atom, as our fit to measured intermetallics also finds, with a wide scatter. That changes its energy above the hull only where elemental Sn is a competing phase."], "caution": "Some of these results are doubtful; see the notes after them.", "values": {"sites": {"Nb1": {"Vzz_1e21_V_per_m2": -2.86, "asymmetry": 0.0, "isotope": "93Nb", "quadrupole_coupling_size_MHz": 22.2, "highest_NQR_line_MHz": 3.69}, "Nb2": {"Vzz_1e21_V_per_m2": 2.8, "asymmetry": 0.0, "isotope": "93Nb", "quadrupole_coupling_size_MHz": 21.7, "highest_NQR_line_MHz": 3.62}, "Sn": {"Vzz_1e21_V_per_m2": -27.8, "asymmetry": 0.0}, "B": {"Vzz_1e21_V_per_m2": 0.02}, "P": {"Vzz_1e21_V_per_m2": -1.58, "asymmetry": 0.0}}}, "structure": {"cell": {"a": 3.326, "c": 12.785}, "sites": [["Nb", "2g", 0, 0, 0.368], ["Nb", "2h", "1/3", "2/3", 0.1767], ["Sn", "1a", 0, 0, 0], ["B", "2i", "2/3", "1/3", 0.2693], ["P", "1d", "1/3", "2/3", 0.5]], "relaxed_in": "r²SCAN", "starting_structure": "a calculated one from the Open Quantum Materials Database"}, "ground_state": {"method": "r²SCAN", "program": "dft", "energy_above_hull_meV_per_atom": 59, "magnetic_order": "none"}, "notes_on_the_results": {"notes": ["By Löwdin's projections, B's p orbital along the axis of Vzz holds 0.90 electrons, and the two across it 0.87 each on average. These counts move charge from anions to cations, so they compare only between sites with like neighbours, and to about 0.03 electron. In our tests an imbalance of under 0.2 electron followed the gradient poorly.", "At B the asymmetry comes out as 0.00, with Vzz along c, and 11B's coupling and highest NQR line as 0.021 and 0.01 MHz. Only Vzz is given as a value, and it shows only that the gradient is near zero, since in a metal so small a one may be mostly the k-mesh's noise."]}, "run_times": {"this_property": ["r²SCAN single point with electric field gradients (8 atoms, 4,375 k-points): 15 s on 16 vCPUs (AMD EPYC).", "r²SCAN single point with electric field gradients (8 atoms, 1,805 k-points): 24 s on 4 vCPUs (AMD EPYC).", "r²SCAN single point (8 atoms, 900 k-points): 22 s on 4 vCPUs (AMD EPYC).", "Together these used 7.1 vCPU-minutes."]}}